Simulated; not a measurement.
{"title": "The resistivity that dilute Al adds to Ni2Si", "method": "Plane-wave PAW DFT in our DFT code, at 570 eV with a Fermi–Dirac smearing of 0.1 eV. In a small cell of 72 sites, r²SCAN relaxed each defect from one or more shaken starts with no symmetry, and the lowest end was searched for lower electronic and magnetic states in each functional but LAK, which is run without spin, and only where r²SCAN finds no moment. A moment that gains under 0.01 eV is dropped. That form, and up to two within 0.2 eV of it, were then relaxed with their symmetry held in a large cell of 192 sites at the crystal's own lattice, which chose between them. The resistivity is that of a lone defect in the infinite metal, to all orders in the large cell's self-consistent potential (on 3×3×3 k-points), and is averaged over its equivalent sites and orientations. One at.% is one defect for each 100 of the crystal's atoms. PBEsol, RPBE and LAK take the same structure, scaled to their own volume of the crystal. It's the cold, dilute limit, with no phonons, clusters or Kondo effect, and with no spin–orbit coupling unless that is named.", "our tests": "In our r²SCAN tests on about ten symmetric defects in six good metals, a denser mesh or a smearing of 0.04 eV changed the resistivity by at most 2%, and a cell of half the size by at most 4% (or 5% for one very weak scatterer). On 28 impurities' places, about twice as many fresh starts of the same kinds found nothing lower by more than about 0.01 eV, but other kinds of start often did. The functionals' spread is no bound on the error. Where H, B, C, N, O, F, P, S, Cl or Ar stands for a host atom, it was also searched from farther off that site. That found a lower form or pair at about one site in five, as their records say. Other guests had that search only in a few roomy hosts. About 600 of the searched sites also had a wider search in VASP, which led to a still lower form or pair at about 4% of them, so some of the rest probably have one too.", "lab check": "This method passed its lab check on elemental metals. The main method differed from the measured residual resistivities of 67 solutes and vacancies, in 12 elemental metals, by 30% on average, where our limit for passing is 35%. The 6 vacancies were off by a factor of 1.6 on average (5 too high), and the 12 solutes in cobalt by a factor of 1.6 on average (11 too low). The worst was a magnetic solute, too low by a factor of 4.9 in r²SCAN, but within a quarter in three other functionals. The main method differed from 6 less certain values, among them Ru's only two, by a factor of 2.3 on average. We found no measurement for Rh, Ir or a compound.", "host": {"formula": "Ni2Si", "structure": "δ phase", "space group": "Pnma (62)", "a, b and c in r²SCAN, Å": [4.929, 3.699, 7.012]}, "defects": [{"defect": "Al on the Si site", "the added resistivity in the dilute limit, in µΩ·cm per at.%, as a mean over directions": {"r²SCAN": 2.8, "PBEsol": 2.7, "RPBE": 2.78, "LAK": 2.95}, "the methods' range, as % of their mean": 9, "that resistivity along each axis, in r²SCAN": {"a": 2.83, "b": 2.46, "c": 3.09}, "that resistivity from the small cell, in r²SCAN": {"relaxed": 2.54, "with the host's atoms left on their sites": 2.89}, "the relaxed defect, in r²SCAN": {"nearest atoms' distances from it, Å (and those of their sites in the perfect crystal)": ["2 Ni at 2.36 (2.29)", "1 Ni at 2.37 (2.31)", "2 Ni at 2.38 (2.30)", "1 Ni at 2.40 (2.35)", "1 Ni at 2.44 (2.36)", "2 Ni at 2.59 (2.58)", "1 Ni at 2.62 (2.64)"], "largest move of a host atom, Å": 0.08, "swelling of the crystal at a fixed number of sites, Å³, from the stress": 1.6, "Bader charge, e": 2.06, "host atoms' median Bader charges, e": {"Si": 0.56}}, "search": {"starts": 1}}, {"defect": "Al on the Ni site 4c (number 1)", "the added resistivity in the dilute limit, in µΩ·cm per at.%, as a mean over directions": {"r²SCAN": 14.5, "PBEsol": 14.5, "RPBE": 14.3, "LAK": 14.9}, "the methods' range, as % of their mean": 4, "that resistivity along each axis, in r²SCAN": {"a": 14.1, "b": 14.1, "c": 15.2}, "that resistivity from the small cell, in r²SCAN": {"relaxed": 13.6, "with the host's atoms left on their sites": 16.8}, "the relaxed defect, in r²SCAN": {"nearest atoms' distances from it, Å (and those of their sites in the perfect crystal)": ["1 Ni at 2.40 (2.37)", "1 Ni at 2.45 (2.49)", "1 Ni at 2.48 (2.51)", "2 Si at 2.52 (2.39)", "2 Ni at 2.53 (2.62)", "2 Ni at 2.54 (2.57)", "2 Si at 2.60 (2.45)", "1 Ni at 2.68 (2.76)", "1 Si at 2.68 (2.58)"], "largest move of a host atom, Å": 0.16, "distance from the site's middle, Å": 0.2, "swelling of the crystal at a fixed number of sites, Å³, from the stress": 4.6, "Bader charge, e": 2.22, "host atoms' median Bader charges, e": {"Si": 0.56}}, "search": {"starts": 1}}, {"defect": "Al on the Ni site 4c (number 2)", "the added resistivity in the dilute limit, in µΩ·cm per at.%, as a mean over directions": {"r²SCAN": 15.1, "PBEsol": 14.9, "RPBE": 14.7, "LAK": 15.8}, "the methods' range, as % of their mean": 7, "that resistivity along each axis, in r²SCAN": {"a": 12.3, "b": 16.0, "c": 16.9}, "that resistivity from the small cell, in r²SCAN": {"relaxed": 14.9, "with the host's atoms left on their sites": 19.5}, "the relaxed defect, in r²SCAN": {"nearest atoms' distances from it, Å (and those of their sites in the perfect crystal)": ["1 Si at 2.47 (2.29)", "2 Si at 2.47 (2.32)", "1 Ni at 2.49 (2.55)", "1 Si at 2.50 (2.24)", "2 Ni at 2.51 (2.58)", "2 Ni at 2.54 (2.60)", "1 Ni at 2.59 (2.67)", "2 Ni at 2.62 (2.65)", "1 Si at 2.87 (2.75)"], "largest move of a host atom, Å": 0.27, "distance from the site's middle, Å": 0.07, "swelling of the crystal at a fixed number of sites, Å³, from the stress": 5.2, "Bader charge, e": 2.17, "host atoms' median Bader charges, e": {"Si": 0.56}}, "search": {"starts": 1}}], "where it sits": {"about": "Each place's energy over the lowest one's, in eV, with any host atom that it replaces returned to the crystal. Vibrations are left out, and this doesn't say how much dissolves. The energies depend on the host's chemical potentials, and are given at the two outer bounds, where one of its own point defects costs nothing. A compound that forms a second phase first can stop an eV or more short of either. A functional is left out if those defects lack it, or if in it they would form by themselves. A place that is lowest at both bounds is lowest at any composition, and otherwise these don't settle it.", "at the bound that is rich in Ni": {"on the Si site": {"r²SCAN": 0.0, "PBEsol": 0.0, "RPBE": 0.0}, "on the Ni site 4c (number 1)": {"r²SCAN": 2.46, "PBEsol": 2.45, "RPBE": 2.27}, "on the Ni site 4c (number 2)": {"r²SCAN": 2.82, "PBEsol": 2.82, "RPBE": 2.58}}, "at the bound that is rich in Si": {"on the Si site": {"r²SCAN": 0.89, "PBEsol": 0.81, "RPBE": 0.8}, "on the Ni site 4c (number 1)": {"r²SCAN": 0.0, "PBEsol": 0.0, "RPBE": 0.0}, "on the Ni site 4c (number 2)": {"r²SCAN": 0.36, "PBEsol": 0.37, "RPBE": 0.31}}, "halfway between those": {"on the Si site": {"r²SCAN": 0.0, "PBEsol": 0.0, "RPBE": 0.0}, "on the Ni site 4c (number 1)": {"r²SCAN": 0.78, "PBEsol": 0.82, "RPBE": 0.73}, "on the Ni site 4c (number 2)": {"r²SCAN": 1.15, "PBEsol": 1.19, "RPBE": 1.04}}}, "series": ["The resistivity of Al in place of an atom in conductors for wiring", "The resistivity of foreign atoms on the Si site of Ni2Si", "The resistivity of foreign atoms on the Ni site 4c (number 1) of Ni2Si", "The resistivity of foreign atoms on the Ni site 4c (number 2) of Ni2Si"], "structures, in r²SCAN": {"crystal": {"primitive vectors, Å": [[0.0, -3.699, 0.0], [-4.9287, 0.0, 0.0], [0.0, 0.0, -7.0117]], "atoms, Å": ["Si -1.0332 -2.7742 -6.2098", "Si -3.8955 -0.9247 -0.8019", "Si -3.4975 -2.7742 -4.3077", "Si -1.4312 -0.9247 -2.7039", "Ni -0.2097 -2.7742 -1.4455", "Ni -4.719 -0.9247 -5.5661", "Ni -2.6741 -2.7742 -2.0603", "Ni -2.2546 -0.9247 -4.9514", "Ni -0.8422 -2.7742 -3.9257", "Ni -4.0865 -0.9247 -3.086", "Ni -3.3066 -2.7742 -6.5918", "Ni -1.6221 -0.9247 -0.4198"], "supercell, in primitive vectors": [[0, 0, 2], [2, 2, 1], [-2, 2, -1]]}, "Al on the Si site": {"place in the crystal, Å": [-1.033, -2.774, -6.21], "nearest atoms, from there": ["Al 0.045 0 -0.02", "Ni 0.162 0 2.343", "Ni -0.598 -1.901 -1.253", "Ni -0.598 1.901 -1.253", "Ni -2.327 0 -0.383", "Ni 1.267 -1.921 0.682", "Ni 1.267 1.921 0.682", "Ni 0.831 0 -2.329", "Ni -1.212 -1.875 1.25", "Ni -1.212 1.875 1.25", "Ni 2.642 0 -0.385", "Si 2.401 0 1.882", "Si -2.4 0 1.902", "Si 2.013 -1.845 -1.58", "Si 2.013 1.845 -1.58", "Ni -1.636 0 -2.84", "Si -0.008 -3.71 0.001", "Si -0.008 3.71 0.001", "Si -2.866 -1.851 -1.6", "Si -2.866 1.851 -1.6", "Si -0.41 -1.861 3.511", "Si -0.41 1.861 3.511", "Si -0.4 -1.851 -3.52", "Si -0.4 1.851 -3.52", "Ni 1.867 -1.85 3.138", "Ni 1.867 1.85 3.138"]}, "Al on the Ni site 4c (number 1)": {"place in the crystal, Å": [-0.21, -2.774, -1.446], "nearest atoms, from there": ["Al -0.008 0 -0.197", "Ni -1.324 -1.799 0.993", "Ni -1.324 1.799 0.993", "Si 1.316 -1.954 0.682", "Si 1.316 1.954 0.682", "Ni -2.425 0 -0.598", "Si -0.837 0 2.355", "Ni 2.442 0 -0.595", "Ni 1.765 0 1.815", "Ni -0.698 0 -2.5", "Ni 1.005 -1.857 -1.608", "Ni 1.005 1.857 -1.608", "Si -1.33 -1.924 -1.344", "Si -1.33 1.924 -1.344", "Si 1.611 0 -2.851", "Ni 0.428 -1.87 2.882", "Ni 0.428 1.87 2.882", "Ni -3.081 0 1.858", "Ni 0.001 -3.724 -0.002", "Ni 0.001 3.724 -0.002", "Si -3.642 -1.854 0.644", "Si -3.642 1.854 0.644", "Ni 3.555 -1.857 1.034", "Ni 3.555 1.857 1.034", "Si 3.703 -1.85 -1.253", "Si 3.703 1.85 -1.253", "Si -3.263 0 -2.869"]}, "Al on the Ni site 4c (number 2)": {"place in the crystal, Å": [-0.842, -2.774, -3.926], "nearest atoms, from there": ["Al 0.07 0 -0.009", "Si -0.648 -1.96 1.306", "Si -0.648 1.96 1.306", "Ni -1.39 -1.784 -0.995", "Ni -1.39 1.784 -0.995", "Si -0.171 0 -2.466", "Ni 0.607 0 2.422", "Ni -1.804 0 1.777", "Si 2.541 0 -0.375", "Ni 1.653 -1.81 0.813", "Ni 1.653 1.81 0.813", "Ni 1.036 -1.807 -1.636", "Ni 1.036 1.807 -1.636", "Si -2.771 0 -0.419", "Ni 2.451 0 -2.681", "Ni 3.103 0 1.9", "Ni -2.467 0 -2.675", "Ni -0.024 -3.71 0.005", "Ni -0.024 3.71 0.005", "Ni -3.237 -1.86 0.838", "Ni -3.237 1.86 0.838", "Si 1.856 -1.849 3.112", "Si 1.856 1.849 3.112", "Ni -0.787 -1.882 -3.522", "Ni -0.787 1.882 -3.522", "Ni -0.769 -1.849 3.546", "Ni -0.769 1.849 3.546"]}}, "run_times": ["r²SCAN relaxation of the perfect crystal in our DFT code (12 atoms): 24 s on 8 vCPUs (AMD EPYC).", "r²SCAN relaxations from several starts, without symmetry, in our DFT code, 3 runs (72 atoms): 418 to 653 s each on 16 vCPUs (AMD EPYC, AMD EPYC 9755, Intel Xeon).", "r²SCAN search for lower electronic states in our DFT code, 3 runs (72 atoms): 1,197 to 2,143 s each on 16 vCPUs (Intel Xeon, Intel Xeon 6975P-C).", "PBEsol stresses of the perfect crystal, for its volume, in our DFT code (12 atoms): 58 s on 8 vCPUs (AMD EPYC).", "PBEsol search for lower electronic states in our DFT code, 3 runs (72 atoms): 447 to 599 s each on 16 vCPUs (Intel Xeon, Intel Xeon 6975P-C).", "RPBE stresses of the perfect crystal, for its volume, in our DFT code (12 atoms): 58 s on 8 vCPUs (AMD EPYC).", "RPBE search for lower electronic states in our DFT code, 2 runs (72 atoms): 477 to 1,098 s each on 16 vCPUs (Intel Xeon, Intel Xeon Platinum 8488C).", "r²SCAN relaxation in our DFT code, 3 runs (192 atoms): 491 to 663 s each on 16 vCPUs (Intel Xeon 6975P-C).", "r²SCAN residual resistivity in our DFT code, 9 runs (72 to 192 atoms): 202 to 857 s each on 16 vCPUs (AMD EPYC, AMD EPYC 9R45, Intel Xeon 6975P-C).", "PBEsol residual resistivity in our DFT code, 3 runs (192 atoms): 457 to 1,054 s each on 16 vCPUs (Intel Xeon, Intel Xeon 6975P-C).", "RPBE residual resistivity in our DFT code, 3 runs (192 atoms): 505 to 608 s each on 16 vCPUs (Intel Xeon 6975P-C).", "LAK stresses of the perfect crystal, for its volume, in our DFT code (12 atoms): 73 s on 8 vCPUs (AMD EPYC).", "LAK residual resistivity in our DFT code, 3 runs (192 atoms): 580 to 648 s each on 16 vCPUs (Intel Xeon 6975P-C).", "r²SCAN single point on the perfect supercell in our DFT code, 2 runs (72 to 192 atoms): 26 to 31 s each on 16 vCPUs (AMD EPYC).", "PBEsol single point on the perfect supercell in our DFT code (192 atoms): 29 s on 16 vCPUs (AMD EPYC).", "RPBE single point on the perfect supercell in our DFT code (192 atoms): 29 s on 16 vCPUs (AMD EPYC).", "r²SCAN stresses of the perfect crystal, for its volume, in our DFT code (12 atoms): 62 s on 8 vCPUs (AMD EPYC).", "RPBE search for lower electronic states in our DFT code, in which at least one calculation stopped for want of memory: 575 s on 16 vCPUs (Intel Xeon 6975P-C).", "RPBE search for lower electronic states in our DFT code (72 atoms): 31 s on one H100."]}